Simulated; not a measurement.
{"formula": "Mg2Mo3O8", "space_group": "P6_3mc", "property": "second-order optical susceptibility", "method": {"name": "r²SCAN perturbation theory to third order, for the electrons at low frequency with the ions held, on the structure from r²SCAN+U (U = 2.7 eV on Mo)", "program": "The DFT code, with our own scripts for the figures over directions", "known_error": "In our tests on CdTe, ZnGeP₂, GaAs and ZnO, whose gaps in r²SCAN are under 1.5 eV, the largest entries were 1.2, 1.2, 1.35 and 3.2 times those measured with infrared light (ZnO's by Zu et al., arXiv:2304.14532), and a smaller entry was far rougher."}, "notes": ["The response has local fields but no excitons, and keeps r²SCAN's own gap, which is about 1.0 eV on its k-mesh, though a mesh can miss the band edges.", "d is half of χ⁽²⁾, in Voigt's notation with x along a and z along c. Symmetry, and Kleinman's at low frequency, gives the entries that aren't listed, and all change sign in the inverted crystal.", "A powder's d is Kurtz and Perry's root mean square over orientations, which ignores phase matching. The largest d is a size, without its sign.", "Miller's ratio is the powder's d over the cube of the mean linear susceptibility.", "The remaining notes are on the crystal's structure and ground state.", "A real form can lie above another if it is made at high pressure or temperature. DFT can also misrank two forms, as r²SCAN puts rutile above anatase, and hcp Co above bcc.", "A U works against bonds between atoms of Mo or W, and favours moments in their place. There are such bonds in this crystal, whose energy above the hull may therefore be much too high, unless the competing phases have them too.", "In our tests on oxides, the gap in r²SCAN with a U missed measured ones by 0.5 eV on average, and was about as often too wide as too narrow."], "caution": "The crystal's structure or ground state is in some doubt; see the notes after the results.", "structure": {"cell": {"a": 5.762, "c": 10.334}, "sites": [["Mg", "2b", "1/3", "2/3", 0], ["Mg", "2b", "1/3", "2/3", 0.393], ["Mo", "6c", 0.1824, 0.8176, 0.6791], ["O", "2a", 0, 0, 0.0829], ["O", "2b", "1/3", "2/3", 0.8172], ["O", "6c", 0.1691, 0.8309, 0.2714], ["O", "6c", 0.4833, 0.5167, 0.5482]], "relaxed_in": "r²SCAN+U (U = 2.7 eV on Mo)", "starting_structure": "a calculated one from the Materials Project"}, "values": {"powder_d_pm_per_V": 14.0, "largest_d_with_pump_and_harmonic_polarised_alike_pm_per_V": 28.0, "light_polarised_for_that_d": "along c", "d_pm_per_V": {"d33": -28.0, "d31": 11.8}, "refractive_indices_for_light_polarised": {"across c": 2.986, "along c": 1.885}, "miller_ratio_pm_per_V": 0.061}, "ground_state": {"method": "r²SCAN+U", "program": "dft", "energy_above_hull_meV_per_atom": 126, "magnetic_order": "none"}, "notes_on_the_results": {"notes": ["The third order and the refractive indices are calculated without the U, so their gap is usually narrower than the ground state's, and the electrons' response may be too large. With the U the electrons' mean linear susceptibility is 5.70, against 6.13 without it, which by Miller's rule would multiply χ⁽²⁾ by about 0.81. Only with the U was the least direct gap checked to be wide enough for us to rely on the third order. The tests that give the known error had no crystal that needs a U.", "The remaining notes are on the crystal's structure and ground state.", "Another structure of this formula, one from our own calculations in space group P6_3mc too but with its atoms arranged differently, lies 58 meV per atom below the crystal."]}, "run_times": {"this_property": ["r²SCAN DFPT Raman tensors and χ⁽²⁾ with their ground state (26 atoms, 48 k-points, 144-point k-mesh for the density and further k-points of its own for the field's response): 3.0 min on 16 vCPUs (AMD EPYC)."]}}